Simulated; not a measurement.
{"formula": "LiAg2IrCl8", "space_group": "P2/m", "property": "relaxed structure and formation energy", "method": {"name": "r²SCAN+rVV10", "program": "Our DFT code, and our DFT code for spin–orbit coupling, in r²SCAN's locally collinear form", "known_error": "On layered crystals in our tests, it missed measured formation enthalpies by 0.08 eV per atom and volumes by 1.9% on average. Its competing phases and elements may have used any of our builds. Put on one zero, their energies agreed within 0.13 meV per atom in nine of ten, but about one magnetic run in fifty ended in another state."}, "notes": ["The values with spin–orbit coupling rest on a further run, with no atom moved and the spins started along c. All the others leave it out. In our tests on six compounds, our DFT code and VASP differed by 0.01 eV per atom on average in the coupling's effect on the formation energy.", "The hull is built from a list of measured and predicted phases of these elements, in the same method. Most of those were relaxed by a learned potential and then loosely by DFT, which in a few left the potential's cell as it was.", "In our tests the cohesive energies of 22 transition metals missed by 0.4 eV per atom on average, and a compound carries its elements' errors in proportion.", "The states at the Fermi level are averaged over about 0.1 eV.", "A label such as Cl1 counts that element's sites, in the structure's order.", "The formation energy is relative to bcc Li, fcc Ag, fcc Ir and Cl₂ molecules.", "Our list of phases has no other structure of this formula, so none was compared.", "Without a U, r²SCAN+rVV10 can turn an insulating oxide or halide with moments into a metal.", "r²SCAN+rVV10 can give a metal moments that are too large, or that the real one lacks, and can choose the wrong order."], "caution": "Some of these results are doubtful; see the notes after them.", "values": {"formation_energy_eV_per_atom": -0.896, "energy_above_hull_meV_per_atom": 11, "cohesive_energy_eV_per_atom": 3.07, "band_gap_eV": 0.0, "states_at_fermi_level_per_eV_per_atom": 0.56, "unenhanced_sommerfeld_coefficient_mJ_per_K2_per_mol_of_atoms": 1.31, "density_g_per_cm3": 4.39, "volume_Å3_per_atom": 22.04, "magnetic_order": "antiferromagnetic", "kind_of_order_is_decided_in_this_method": false, "net_moment_μB_per_formula_unit": 0.0, "formation_energy_with_spin_orbit_eV_per_atom": -0.906, "band_gap_with_spin_orbit_eV": 0.0, "states_at_fermi_level_with_spin_orbit_per_eV_per_atom": 0.5, "dimensions_of_bonding": 2, "is_polar": false, "nearest_neighbours_Å": {"Ir–Cl": 2.32, "Ag–Cl": 2.49, "Li–Cl": 2.51}, "neighbours": {"Li": "6 Cl (2 at 2.51 and 4 at 2.58 Å) [LiCl₆ octahedron, angles 80 to 100°]", "Ag": "6 Cl (2 at 2.49, 2 at 2.61 and 2 at 2.85 Å) [AgCl₆ octahedron, uneven bonds, angles 74 to 102°]", "Ir": "6 Cl (2 at 2.32 and 4 at 2.34 Å) [IrCl₆ octahedron]", "Cl1": "2 Ag at 2.49 Å and 1 Li at 2.51 Å", "Cl2": "1 Ir at 2.32 Å and 2 Ag at 2.61 Å", "Cl3": "1 Ir at 2.34 Å, 1 Li at 2.58 Å and 1 Ag at 2.85 Å"}, "shortest_distances_of_other_pairs_Å": {"Ag–Ag": 3.46, "Li–Ir": 3.64, "Li–Ag": 3.74, "Ag–Ir": 3.83}, "lowest_mixture_of_other_formulas": [{"formula": "Li2IrCl6", "space_group": "Pnnm", "share_of_atoms": 0.375, "formation_energy_eV_per_atom": -1.323, "structure_is_by_analogy": true}, {"formula": "Ag3Cl5", "space_group": "C2/m", "share_of_atoms": 0.267, "formation_energy_eV_per_atom": -0.621, "structure_is_by_analogy": true}, {"formula": "Ag2IrCl6", "space_group": "R-3", "share_of_atoms": 0.225, "formation_energy_eV_per_atom": -0.705, "structure_is_by_analogy": true}, {"formula": "AgIrCl6", "space_group": "C2", "share_of_atoms": 0.133, "formation_energy_eV_per_atom": -0.647, "structure_is_by_analogy": true}], "energy_above_that_mixture_meV_per_atom": 11}, "structure": {"cell": {"a": 5.994, "b": 7.283, "c": 6.63, "beta": 113.98}, "sites": [["Li", "1a", 0, 0, 0], ["Ag", "2k", 0, 0.2373, 0.5], ["Ir", "1b", 0, 0.5, 0], ["Cl", "2m", 0.2448, 0, 0.7695], ["Cl", "2n", 0.2154, 0.5, 0.7787], ["Cl", "4o", 0.2574, 0.2721, 0.2236]], "relaxed_in": "r²SCAN+rVV10", "before_relaxation": {"source": "a calculated one from the Alexandria database", "space_group": "P2/m", "cell": {"a": 6.495, "b": 7.456, "c": 6.796, "beta": 115.01}, "sites": [["Li", "1a", 0, 0, 0], ["Ag", "2k", 0, 0.2321, 0.5], ["Ir", "1b", 0, 0.5, 0], ["Cl", "2m", 0.2274, 0, 0.7767], ["Cl", "2n", 0.1914, 0.5, 0.7781], ["Cl", "4o", 0.2423, 0.276, 0.2207]]}}, "notes_on_the_results": {"notes": ["DFT reaches this structure both by itself and after a learned potential has taken the relaxation's first steps. No distortion of lower symmetry was looked for, except any that an order of spins or orbitals brings, so the crystal may be unstable against one.", "With spin–orbit coupling, Ir's spin density can point many ways within each atom, and r²SCAN has no unique form for that. The run with it takes the locally collinear form, which follows the spin's direction at each point. The gap and Ir's spin can depend strongly on that choice, and on the code. The projected form, which is our DFT code's default and takes only the spin along one axis, tends to give narrower gaps, and the multicollinear form wider ones. None is known to be the most accurate. We haven't tested this form's energies or densities of states against another code.", "Through its 6 Cl, Li shares edges with 4 Ag and 2 Ir. Through its 6 Cl, Ag shares edges with 2 Li, 2 Ag and 2 Ir. Through its 6 Cl, Ir shares edges with 2 Li and 4 Ag.", "The strongest bonds, judged by their lengths, form layers, and the shortest contact between those is Cl–Cl at 3.33 Å.", "The magnetic order is undecided, since the lowest states are too close to rank with confidence."]}, "run_times": {"relaxation_and_ground_state": ["The learned potential PET-MAD, first guess at the structure, which DFT may not use (12 atoms): 10 s on 4 vCPUs (AMD EPYC).", "Our DFT code, r²SCAN+rVV10 single point, 2 runs (12 atoms, spin-polarised): 23 s (45 k-points) and 23 s (32 k-points) on 4 vCPUs (Intel Xeon).", "Our DFT code, r²SCAN+rVV10 single point, 22 runs (light settings): from 5 s (12 atoms, 120 k-points) to 59 s (24 atoms, 63 k-points, spin-polarised) on 16 vCPUs (Intel Xeon), summing to 8.1 min.", "Our DFT code, r²SCAN+rVV10 relaxation, 8 runs (spin-polarised): from 16 s (12 atoms, 60 k-points, 2 steps) to 2.3 min (12 atoms, 144 k-points, 14 steps) on 16 vCPUs (Intel Xeon), summing to 10 min.", "Our DFT code, r²SCAN+rVV10 single point with band energies (24 atoms, 192 k-points, bands at 159 k-points, spin-polarised): 1.7 min on 16 vCPUs (Intel Xeon).", "Our DFT code, r²SCAN+rVV10 single point (24 atoms, 40 k-points, with the density of states on a finer mesh, spin-polarised): 41 s on 16 vCPUs (Intel Xeon).", "Our DFT code, r²SCAN+rVV10+SOC single point (24 atoms, 40 k-points, with the density of states on a finer mesh): 8.2 min on 16 vCPUs (Intel Xeon).", "Together these used 7.8 vCPU-hours."]}}